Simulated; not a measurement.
{"material": "amorphous SiO₂/largely crystalline HfO₂ with an oxide layer of 75% Zr and 25% Nb", "family": "dipole layers between amorphous silica and largely crystalline hafnia", "design": {"dopant": "Nb", "codopant": "Zr", "share": 75}, "added_cations_1e14_per_cm2": {"Nb": 1.81, "Zr": 5.44}, "method": "Learned potentials made this structure. NEP89 quenched the two films, and PET-MAD relaxed them, and then, with every mass set to 25 u, melted the middle of the stack at 5000 K, held it at 3200 K for 4.5 ps, cooled it to 1400 K in 9 ps and then to 100 K, and relaxed it. r²SCAN at 500 eV (PAW, Γ point, dipole correction) then relaxed it for up to 12 steps, towards 0.12 eV/Å. Atoms tagged 0 stayed where the potentials put them, and those tagged 2 moved as one body. The undoped stacks' and crystalline oxides' values were calculated beforehand in the DFT code, with the same PAW files. A threshold shift is the vacuum step of a blank, which is the same stack with a layer of HfO₂, less this stack's.", "check_against_measurements": "This method missed its check: for six elements, differences between mean shifts were 0.32 V off, where 0.25 was allowed and predicting no change gives 0.44. That supports a large change's direction, and not its size. The other quantities are unchecked. No measured shift was compared for Nb. No measured shift was compared for Zr.", "limits": "There is no silicon channel, gate metal or fixed charge, and the layer was put at the interface by hand. The potentials have no explicit long-range electrostatics. PET-MAD's energies favour large dipoles more than r²SCAN's do, so it probably exaggerates differences between layers. The slab's free faces can set its gap. The melt's height is fixed by an assumed volume for each oxide, which the added thickness mostly repeats.", "note": "This is one small glass. Its step scatters from glass to glass by 0.6 to 1.2 V, depending on the layer, so only the mean of many is a prediction. A state's shares are as the DFT code divides it among the atoms, and another division would give other shares.", "zero_of_the_shifts": "The blank only adds HfO₂ to HfO₂, which should shift nothing, yet its vacuum step lies 0.26 ± 0.05 V from that of the stack with no layer, for an unknown cause. So the zero of these shifts is unsure by about that much, and those from the blank were mostly more negative than the measured ones. This layer's mean shift is negative from the blank and positive from the stack with no layer, so the calculation doesn't show which way it moves a threshold.", "threshold_shift_of_all_cells_V": {"mean": -0.087, "standard_error": 0.065, "cells": 128, "mean_from_the_stack_with_no_layer": 0.178}, "r2SCAN": {"vacuum_step_hafnia_less_silica_eV": -1.605, "slab_gap_eV": 3.472, "highest_filled_state_shares": {"O": 0.93, "Si": 0.0, "Hf": 0.06, "Nb": 0.0, "Zr": 0.0}, "lowest_empty_state_shares": {"O": 0.31, "Si": 0.0, "Hf": 0.06, "Nb": 0.6, "Zr": 0.03}, "threshold_shift_V": -0.224, "largest_force_left_eV_per_angstrom": 0.107, "dopants": {"Nb": {"effective_coordination_number": 4.55, "oxygen_bond_angstrom": 1.905, "share_of_its_oxygens_on_Si": 0.1, "share_of_its_oxygens_on_Hf": 0.8}, "Zr": {"effective_coordination_number": 5.4, "oxygen_bond_angstrom": 2.088, "share_of_its_oxygens_on_Si": 0.23, "share_of_its_oxygens_on_Hf": 0.73}}, "Si_O_Si_bridges": 43, "oxygens_on_one_Si": 10, "O_O_bonds": 0}, "structure_from_the_learned_potentials": {"cell_angstrom": [10.5, 10.5, 29.0], "elements": "O O Si O O Si O O O O Si Si O Si O O Si Si Si O Si O O O Si Si O O O O Si Si O O O O Si O O O O O Si O Si Si O Si O O O O Si O O O O O O O O Si O Si Si Si O O Si O O O O O Hf O O O O O O Hf Hf Hf Hf O Hf Hf O O O O O O O Hf O Hf O O O O O O Hf O Hf Hf O O Hf O Hf O O O O O Hf Hf Hf O O Hf O O O Hf O O O Hf Hf O O Hf O O O O Hf Hf O O Nb O O O O O Zr Zr O Zr O Zr O Nb Zr O O O O O O O O Zr O", "tags": "1001110011011110011100101001010001101000000101000011000101100111111101012112212121111221111122222121122112221122212211111111222211122122121122221111111111111111111111111", "positions_angstrom": [[8.629, 7.27, 10.986], [4.109, 6.675, 7.365], [1.584, 4.051, 7.888], [5.81, 9.314, 11.862], [6.784, 4.894, 11.296], [1.783, 5.707, 10.506], [2.352, 7.379, 5.611], [8.678, 5.124, 7.505], [2.313, 1.669, 9.85], [8.85, 3.444, 9.645], [1.629, 8.667, 6.332], [9.576, 6.202, 11.785], [8.879, 2.091, 12.084], [1.658, 8.537, 9.543], [4.508, 0.478, 13.447], [1.655, 8.47, 7.958], [7.398, 9.168, 8.421], [7.58, 1.841, 13.052], [5.253, 0.349, 11.997], [0.158, 3.239, 14.568], [3.836, 0.393, 6.19], [2.869, 3.189, 7.42], [1.322, 8.636, 14.392], [0.127, 3.354, 7.724], [5.356, 7.805, 12.21], [7.943, 5.652, 6.141], [7.91, 9.407, 5.321], [0.172, 8.842, 10.14], [6.96, 10.434, 7.501], [2.314, 7.157, 10.058], [5.672, 6.67, 7.784], [6.789, 10.482, 5.88], [5.194, 10.15, 5.64], [2.755, 9.672, 9.822], [0.509, 3.104, 11.112], [5.534, 3.272, 6.546], [9.164, 8.817, 10.793], [0.074, 8.82, 5.844], [6.182, 8.06, 8.48], [6.534, 6.389, 6.453], [7.602, 4.289, 5.268], [2.514, 9.981, 5.938], [3.943, 3.288, 6.19], [4.605, 0.705, 10.53], [9.007, 8.393, 6.047], [1.758, 2.089, 11.328], [3.984, 0.674, 7.795], [2.973, 6.073, 6.359], [8.116, 2.613, 7.171], [3.692, 1.853, 5.436], [0.216, 5.912, 10.71], [1.93, 4.534, 9.412], [9.042, 3.619, 8.019], [3.614, 4.779, 5.536], [7.008, 1.477, 5.236], [5.173, 6.898, 10.864], [8.846, 6.849, 5.494], [2.463, 5.368, 11.948], [9.937, 6.845, 13.208], [8.65, 8.45, 7.645], [5.913, 5.393, 8.752], [3.453, 0.567, 9.401], [6.426, 1.464, 12.008], [9.415, 3.326, 11.177], [3.649, 4.269, 12.108], [5.601, 5.404, 10.351], [7.96, 5.441, 14.902], [4.422, 4.339, 10.682], [7.038, 2.917, 6.005], [8.042, 9.558, 9.858], [1.665, 5.462, 7.11], [2.932, 2.829, 12.216], [0.444, 5.963, 23.758], [9.857, 6.051, 16.345], [5.132, 6.134, 18.309], [8.084, 7.704, 21.749], [5.364, 0.709, 21.944], [8.938, 0.225, 18.014], [8.129, 2.453, 23.704], [7.657, 0.707, 14.188], [0.439, 2.463, 23.763], [5.061, 9.441, 18.13], [2.474, 7.549, 19.638], [4.15, 4.653, 15.726], [10.324, 5.929, 18.39], [0.437, 9.466, 23.764], [6.837, 4.204, 23.331], [7.744, 7.764, 19.669], [9.225, 9.392, 20.163], [0.965, 0.555, 18.0], [1.497, 5.654, 19.547], [5.366, 4.241, 18.975], [8.084, 4.202, 21.746], [8.129, 9.45, 23.71], [5.364, 4.209, 21.941], [1.586, 7.714, 23.335], [0.114, 0.711, 21.947], [2.727, 0.711, 19.502], [2.834, 7.72, 21.748], [3.904, 2.328, 20.147], [3.802, 0.476, 17.803], [8.084, 0.701, 21.751], [5.364, 7.712, 21.943], [3.413, 4.885, 17.566], [8.13, 0.232, 16.025], [0.112, 7.714, 21.948], [4.248, 2.46, 22.23], [6.835, 7.705, 23.334], [6.636, 9.577, 19.52], [9.031, 7.738, 18.112], [1.584, 0.714, 23.338], [8.134, 5.948, 23.704], [9.5, 2.458, 22.233], [6.928, 2.334, 19.59], [5.688, 2.457, 23.758], [2.88, 9.465, 23.709], [5.687, 5.72, 16.302], [8.03, 5.043, 17.874], [7.246, 4.316, 19.631], [10.493, 9.326, 18.572], [0.803, 1.391, 14.241], [1.019, 7.649, 18.135], [0.069, 3.971, 17.595], [7.83, 0.672, 19.709], [2.835, 4.212, 21.745], [2.885, 5.964, 23.699], [2.882, 2.467, 23.707], [9.502, 5.958, 22.232], [6.221, 0.046, 16.678], [6.476, 7.698, 17.822], [6.507, 6.231, 19.934], [9.498, 9.461, 22.236], [6.833, 0.704, 23.336], [4.628, 2.752, 15.681], [5.691, 5.958, 23.755], [4.252, 5.961, 22.227], [9.177, 6.022, 20.09], [0.114, 4.209, 21.947], [1.499, 9.443, 19.889], [3.909, 6.038, 20.105], [1.589, 4.212, 23.333], [4.247, 9.461, 22.234], [5.687, 9.457, 23.762], [2.835, 0.718, 21.752], [3.044, 7.99, 14.605], [1.628, 2.613, 19.126], [1.252, 0.951, 12.359], [2.973, 6.23, 15.11], [6.336, 7.029, 13.236], [4.635, 4.574, 13.402], [3.108, 4.102, 19.498], [9.822, 8.672, 14.032], [10.057, 0.07, 15.036], [7.851, 6.765, 16.444], [9.049, 4.676, 12.094], [4.288, 0.821, 15.46], [9.016, 2.228, 16.635], [10.391, 2.152, 18.226], [6.746, 5.018, 13.263], [4.054, 9.589, 20.015], [4.016, 9.089, 15.741], [3.881, 7.947, 12.932], [3.859, 7.758, 18.173], [9.281, 9.431, 12.293], [9.507, 2.195, 19.871], [2.358, 1.151, 15.312], [7.372, 3.196, 13.91], [9.352, 4.094, 15.741], [8.36, 8.619, 15.531]]}, "structure_after_r2SCAN": {"cell_angstrom": [10.5, 10.5, 29.0], "elements": "O O Si O O Si O O O O Si Si O Si O O Si Si Si O Si O O O Si Si O O O O Si Si O O O O Si O O O O O Si O Si Si O Si O O O O Si O O O O O O O O Si O Si Si Si O O Si O O O O O Hf O O O O O O Hf Hf Hf Hf O Hf Hf O O O O O O O Hf O Hf O O O O O O Hf O Hf Hf O O Hf O Hf O O O O O Hf Hf Hf O O Hf O O O Hf O O O Hf Hf O O Hf O O O O Hf Hf O O Nb O O O O O Zr Zr O Zr O Zr O Nb Zr O O O O O O O O Zr O", "tags": "1001110011011110011100101001010001101000000101000011000101100111111101012112212121111221111122222121122112221122212211111111222211122122121122221111111111111111111111111", "positions_angstrom": [[8.578, 7.233, 10.913], [4.109, 6.675, 7.365], [1.584, 4.051, 7.888], [5.818, 9.325, 11.779], [6.695, 4.855, 11.324], [1.701, 5.682, 10.432], [2.352, 7.379, 5.611], [8.678, 5.124, 7.505], [2.241, 1.596, 9.715], [8.759, 3.411, 9.602], [1.629, 8.667, 6.332], [9.56, 6.126, 11.613], [8.766, 2.024, 11.966], [1.65, 8.522, 9.54], [4.381, 0.345, 13.325], [1.655, 8.47, 7.958], [7.398, 9.168, 8.421], [7.498, 1.841, 12.971], [5.195, 0.344, 11.923], [0.066, 3.042, 14.34], [3.836, 0.393, 6.19], [2.869, 3.189, 7.42], [1.353, 8.626, 14.312], [0.127, 3.354, 7.724], [5.306, 7.823, 12.102], [7.943, 5.652, 6.141], [7.91, 9.407, 5.321], [0.155, 8.815, 10.11], [6.96, 10.434, 7.501], [2.272, 7.136, 10.074], [5.672, 6.67, 7.784], [6.789, 10.482, 5.88], [5.194, 10.15, 5.64], [2.771, 9.628, 9.832], [0.432, 2.987, 10.983], [5.534, 3.272, 6.546], [9.146, 8.777, 10.749], [0.074, 8.82, 5.844], [6.182, 8.06, 8.48], [6.534, 6.389, 6.453], [7.602, 4.289, 5.268], [2.514, 9.981, 5.938], [3.943, 3.288, 6.19], [4.583, 0.714, 10.458], [9.007, 8.393, 6.047], [1.673, 1.976, 11.186], [3.984, 0.674, 7.795], [2.973, 6.073, 6.359], [8.116, 2.613, 7.171], [3.692, 1.853, 5.436], [0.113, 5.84, 10.444], [1.963, 4.486, 9.4], [9.042, 3.619, 8.019], [3.614, 4.779, 5.536], [7.008, 1.477, 5.236], [5.156, 6.897, 10.774], [8.846, 6.849, 5.494], [2.318, 5.282, 11.884], [10.13, 6.782, 12.956], [8.65, 8.45, 7.645], [5.913, 5.393, 8.752], [3.428, 0.527, 9.353], [6.235, 1.598, 12.017], [9.356, 3.26, 11.101], [3.509, 4.185, 11.952], [5.559, 5.385, 10.324], [8.014, 5.488, 14.522], [4.347, 4.342, 10.584], [7.038, 2.917, 6.005], [8.038, 9.569, 9.851], [1.665, 5.462, 7.11], [2.837, 2.731, 12.064], [0.327, 5.636, 23.375], [9.811, 5.812, 16.033], [5.053, 5.818, 17.931], [7.967, 7.378, 21.366], [5.247, 0.382, 21.561], [8.898, -0.018, 17.715], [8.012, 2.126, 23.32], [7.531, 0.613, 13.989], [0.322, 2.136, 23.38], [4.944, 9.134, 17.76], [2.403, 7.269, 19.262], [3.989, 4.41, 15.4], [10.269, 5.638, 18.048], [0.32, 9.139, 23.381], [6.719, 3.877, 22.948], [7.624, 7.474, 19.318], [9.103, 9.085, 19.798], [0.894, 0.269, 17.681], [1.419, 5.372, 19.206], [5.297, 3.929, 18.564], [7.967, 3.875, 21.362], [8.011, 9.122, 23.326], [5.246, 3.882, 21.558], [1.469, 7.388, 22.952], [-0.003, 0.384, 21.564], [2.599, 0.429, 19.15], [2.717, 7.393, 21.365], [3.794, 2.019, 19.775], [3.72, 0.232, 17.498], [7.967, 0.374, 21.368], [5.246, 7.385, 21.56], [3.291, 4.618, 17.24], [8.048, 0.062, 15.774], [-0.006, 7.387, 21.565], [4.131, 2.133, 21.847], [6.718, 7.378, 22.951], [6.516, 9.261, 19.181], [8.951, 7.45, 17.801], [1.467, 0.387, 22.955], [8.016, 5.622, 23.321], [9.382, 2.131, 21.849], [6.828, 2.041, 19.249], [5.57, 2.13, 23.375], [2.763, 9.138, 23.325], [5.577, 5.433, 15.848], [7.898, 4.757, 17.431], [7.176, 4.013, 19.22], [10.416, 9.04, 18.241], [0.762, 1.221, 14.056], [0.946, 7.374, 17.775], [-0.05, 3.695, 17.276], [7.689, 0.366, 19.342], [2.718, 3.885, 21.362], [2.768, 5.637, 23.316], [2.765, 2.14, 23.324], [9.384, 5.631, 21.849], [6.169, -0.135, 16.484], [6.372, 7.414, 17.463], [6.413, 5.913, 19.552], [9.38, 9.134, 21.852], [6.716, 0.377, 22.952], [4.675, 2.575, 15.44], [5.574, 5.631, 23.372], [4.135, 5.634, 21.843], [9.058, 5.663, 19.705], [-0.004, 3.882, 21.564], [1.378, 9.139, 19.569], [3.831, 5.729, 19.724], [1.472, 3.884, 22.95], [4.13, 9.134, 21.85], [5.569, 9.13, 23.378], [2.717, 0.391, 21.368], [3.031, 7.871, 14.439], [1.52, 2.339, 18.774], [1.208, 0.793, 12.174], [2.881, 6.118, 14.888], [6.197, 7.002, 13.181], [4.472, 4.44, 13.261], [3.007, 3.808, 19.142], [9.864, 8.513, 13.899], [9.996, -0.069, 14.848], [7.823, 6.619, 16.146], [9.059, 4.618, 11.981], [4.239, 0.683, 15.328], [8.883, 2.0, 16.363], [10.281, 1.871, 17.895], [6.542, 4.995, 13.263], [3.907, 9.232, 19.628], [4.07, 8.897, 15.599], [3.799, 7.951, 12.743], [3.766, 7.427, 17.788], [9.261, 9.379, 12.246], [9.397, 1.92, 19.534], [2.31, 1.113, 15.157], [7.449, 3.179, 13.91], [9.17, 3.886, 15.419], [8.335, 8.474, 15.312]]}, "run_times": ["melt and quench of 2 cells with the learned potential PET-MAD, 64 runs (169 atoms): 2,537 to 5,374 s each on 4 vCPUs (AMD EPYC, Intel Xeon).", "r²SCAN relaxation, 128 runs (169 atoms): 93 to 1,081 s each on 16 vCPUs (AMD EPYC, Intel Xeon).", "HSE06 single point, 4 runs (169 atoms): 486 to 819 s each on 16 vCPUs (AMD EPYC, Intel Xeon)."]}